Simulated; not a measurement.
{"formula": "Sm(NH2SO3)3·H2O", "space_group": "P-1", "property": "Bader charges", "method": {"name": "r²SCAN+rVV10, with Bader's analysis of the density", "program": "our DFT code", "known_error": "In our tests on ten compounds of lanthanides with 4f in the core, our DFT code's charge on the lanthanide was 0.03 to 0.08 e higher than VASP's, and no other element's differed by more."}, "notes": ["Sites are numbered by element in the order of the structure's list, and are given only where an element's atoms differ by 0.05 e or more.", "A Bader charge is not an oxidation state: in a salt it's usually smaller, and in an alloy it also counts how the atoms share the space.", "Our own script averages the atoms' charges, and gives any maximum of the density on a bond between two like atoms of a non-metal or metalloid to those atoms.", "The remaining notes are on the crystal's structure and ground state.", "Sm is calculated as trivalent, with its 4f electrons held in the core, so their moment and levels are left out. Its PAW file is pslibrary's, regenerated with an added f projector that was set by agreement with VASP.", "Sm's empty 4f level may really lie below the conduction band, and narrow the gap.", "The gap in r²SCAN+rVV10 is usually too narrow, unless a real 4f level lies inside it."], "structure": {"cell": {"a": 6.694, "b": 9.29, "c": 9.234, "alpha": 69, "beta": 83.77, "gamma": 75.35}, "sites": [["Sm", "2i", 0.1335, 0.0864, 0.1869], ["N", "2i", 0.1293, 0.5725, 0.2351], ["N", "2i", 0.3221, 0.2597, 0.6481], ["N", "2i", 0.436, 0.7272, 0.6557], ["H", "2i", 0.0251, 0.377, 0.7738], ["H", "2i", 0.1849, 0.4122, 0.1543], ["H", "2i", 0.1713, 0.5518, 0.3455], ["H", "2i", 0.3353, 0.3623, 0.0244], ["H", "2i", 0.3686, 0.2495, 0.5421], ["H", "2i", 0.4151, 0.3139, 0.6807], ["H", "2i", 0.421, 0.8112, 0.7056], ["H", "2i", 0.4599, 0.6173, 0.7397], ["S", "2i", 0.2287, 0.758, 0.5576], ["S", "2i", 0.2594, 0.6959, 0.111], ["S", "2i", 0.3006, 0.0938, 0.7812], ["O", "2i", 0.0427, 0.7644, 0.6584], ["O", "2i", 0.1732, 0.7318, 0.96], ["O", "2i", 0.1539, 0.0385, 0.7199], ["O", "2i", 0.2254, 0.9136, 0.4382], ["O", "2i", 0.2333, 0.8383, 0.1507], ["O", "2i", 0.2211, 0.1407, 0.9158], ["O", "2i", 0.2314, 0.3313, 0.1046], ["O", "2i", 0.2655, 0.6271, 0.5014], ["O", "2i", 0.4734, 0.6056, 0.1274], ["O", "2i", 0.505, 0.0273, 0.1852]], "relaxed_in": "r²SCAN+rVV10", "starting_structure": "a calculated one from the Materials Project"}, "values": {"mean_charges_e": {"Sm": 2.4, "N": -1.39, "H": 0.51, "S": 3.92, "O": -1.41}, "charges_of_unlike_sites_e": {"N1": -1.36, "N2": -1.42, "N3": -1.38, "H1": 0.46, "H2": 0.64, "H3": 0.48, "H4": 0.65, "H5": 0.48, "H6": 0.47, "H7": 0.46, "H8": 0.47, "O1": -1.42, "O2": -1.43, "O3": -1.43, "O4": -1.43, "O5": -1.44, "O6": -1.44, "O7": -1.28, "O8": -1.41, "O9": -1.42, "O10": -1.42}, "mean_basin_volumes_Å3": {"Sm": 14.6, "N": 15.8, "H": 2.8, "S": 3.8, "O": 16.0}}, "ground_state": {"method": "r²SCAN+rVV10", "program": "our DFT code", "energy_above_hull_meV_per_atom": 73, "magnetic_order_without_4f_moments": "none"}, "run_times": {"this_property": ["Our DFT code, r²SCAN+rVV10 single point with Bader charges (50 atoms, 80 k-points): 52 s on 16 vCPUs (AMD EPYC)."]}}